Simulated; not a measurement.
{"formula": "RbLiSeO3·2H2O", "space_group": "P1", "property": "Bader charges", "method": {"name": "r²SCAN, with Bader's analysis of the density", "program": "our DFT code", "known_error": "In our tests on over 100 crystals, our DFT code's and VASP's mean charges of an element differed by 0.01 e in the median, and by about 0.3 e at most, in perchlorates, where our DFT code's match a calculation with all the electrons."}, "notes": ["Sites are numbered by element in the order of the structure's list, and are given only where an element's atoms differ by 0.05 e or more.", "A Bader charge is not an oxidation state: in a salt it's usually smaller, and in an alloy it also counts how the atoms share the space.", "Our own script averages the atoms' charges, and gives any maximum of the density on a bond between two like atoms of a non-metal or metalloid to those atoms.", "The remaining notes are on the crystal's structure and ground state.", "The gap in r²SCAN is typically 20 to 30% too narrow, by our tests."], "values": {"mean_charges_e": {"Rb": 0.89, "Li": 0.9, "H": 0.63, "Se": 2.0, "O": -1.26}, "charges_of_unlike_sites_e": {"O1": -1.23, "O2": -1.23, "O3": -1.19, "O4": -1.33, "O5": -1.31}, "mean_basin_volumes_Å3": {"Rb": 27.9, "Li": 3.0, "H": 1.8, "Se": 18.2, "O": 18.6}}, "structure": {"cell": {"a": 4.639, "b": 5.776, "c": 6.402, "alpha": 65.51, "beta": 75.95, "gamma": 89.43}, "sites": [["Rb", "1a", 0, 0, 0], ["Li", "1a", 0.3236, 0.2882, 0.3854], ["H", "1a", 0.4139, 0.47, 0.9667], ["H", "1a", 0.7271, 0.3377, 0.5702], ["H", "1a", 0.7553, 0.478, 0.9721], ["H", "1a", 0.7323, 0.0775, 0.5674], ["Se", "1a", 0.248, 0.7179, 0.543], ["O", "1a", 0.0729, 0.5304, 0.4564], ["O", "1a", 0.0673, 0.9853, 0.4649], ["O", "1a", 0.1235, 0.5785, 0.8448], ["O", "1a", 0.5539, 0.3894, 0.0641], ["O", "1a", 0.5882, 0.189, 0.6088]], "relaxed_in": "r²SCAN", "starting_structure": "a calculated one from the Alexandria database"}, "ground_state": {"method": "r²SCAN", "program": "our DFT code", "energy_above_hull_meV_per_atom": 0, "magnetic_order": "none"}, "run_times": {"this_property": ["Our DFT code, r²SCAN single point with Bader charges (12 atoms, 288 k-points): 15 s on 16 vCPUs (Intel Xeon)."]}}